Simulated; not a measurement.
{"series": "Dopants on 6.25% of the Sn sites of SnO₂ (1.7×10²¹ cm⁻³)", "what_changes": "the dopant", "about": "These values are gathered from the members' own records, and the series may have further members that aren't given here. A pair of members is compared in the methods that have both. The methods disagree on it if two put it in opposite orders, each by more than any stated margin, and it's otherwise too close to tell if one is within that margin. Signs are counted likewise. A percentage is null where the mean size is within the margin. Agreement between methods doesn't show that they're right.", "quantities": [{"quantity": "free electrons for each dopant, with holes negative", "methods_and_checks": ["Plane-wave PAW calculations in VASP 6.6.1 (our patched build) of ordered supercells with the undoped lattice, on r²SCAN's structures (with rVV10 in a layered host), with no spin–orbit coupling. Our own script unfolds their bands onto the host's."], "members": [{"member": "Si", "HSE06": 0.0, "r²SCAN": 0.0, "TASK": 0.0, "LAK": 0.0}, {"member": "P", "note": "In HSE06, r²SCAN, TASK and LAK its effect on the Fermi level is uncertain.", "HSE06": 1.0, "r²SCAN": 1.0, "TASK": 1.0, "LAK": 1.0}, {"member": "Ti", "HSE06": 0.0, "r²SCAN": 0.0, "TASK": 0.0, "LAK": 0.0}, {"member": "Ge", "HSE06": 0.0, "r²SCAN": 0.0, "TASK": 0.0, "LAK": 0.0}, {"member": "As", "note": "In HSE06, r²SCAN, TASK and LAK its effect on the Fermi level is uncertain. In HSE06, r²SCAN, TASK and LAK it mixes so much with the band that its mass is rough.", "HSE06": 1.0, "r²SCAN": 1.0, "TASK": 1.0, "LAK": 1.0}, {"member": "Zr", "HSE06": 0.0, "r²SCAN": 0.0, "TASK": 0.0, "LAK": 0.0}, {"member": "Nb", "note": "In HSE06, r²SCAN, TASK and LAK it has a moment. In r²SCAN, TASK and LAK its own states pin the Fermi level, so its carriers are a rough estimate, which is very sensitive to its bonds and the k-mesh. In HSE06 other states lie between the host's edges, so the cell's own gap is narrower.", "HSE06": 0.0, "r²SCAN": 0.19, "TASK": 0.06, "LAK": 0.07}, {"member": "Mo", "note": "In HSE06, r²SCAN, TASK and LAK it has a moment. In r²SCAN its own states pin the Fermi level, so its carriers are a rough estimate, which is very sensitive to its bonds and the k-mesh. In HSE06, TASK and LAK other states lie between the host's edges, so the cell's own gap is narrower.", "HSE06": 0.0, "r²SCAN": 0.03, "TASK": 0.0, "LAK": 0.0}, {"member": "Sb", "HSE06": 1.0, "r²SCAN": 1.0, "TASK": 1.0, "LAK": 1.0}, {"member": "Ce", "note": "In TASK and LAK other states lie between the host's edges, so the cell's own gap is narrower.", "HSE06": 0.0, "r²SCAN": 0.0, "TASK": 0.0, "LAK": 0.0}, {"member": "Hf", "HSE06": 0.0, "r²SCAN": 0.0, "TASK": 0.0, "LAK": 0.0}, {"member": "Ta", "note": "In TASK and LAK its own states pin the Fermi level, so its carriers are a rough estimate, which is very sensitive to its bonds and the k-mesh. In HSE06, r²SCAN, TASK and LAK its effect on the Fermi level is uncertain. In r²SCAN it mixes so much with the band that its mass is rough.", "HSE06": 1.0, "r²SCAN": 1.0, "TASK": 0.74, "LAK": 0.77}, {"member": "W", "note": "In HSE06, r²SCAN, TASK and LAK it has a moment. In HSE06, r²SCAN, TASK and LAK its own states pin the Fermi level, so its carriers are a rough estimate, which is very sensitive to its bonds and the k-mesh. In r²SCAN it mixes so much with the band that its mass is rough.", "HSE06": 0.2, "r²SCAN": 0.53, "TASK": 0.24, "LAK": 0.34}, {"member": "Pb", "HSE06": 0.0, "r²SCAN": 0.0, "TASK": 0.0, "LAK": 0.0}, {"member": "Bi", "note": "In HSE06, r²SCAN, TASK and LAK it has a moment. In r²SCAN, TASK and LAK its carriers are neither clearly free nor clearly bound. In HSE06, r²SCAN, TASK and LAK a band edge isn't well defined.", "HSE06": 0.0}], "agreement": {"margin": 0.15, "all methods": {"on_each_member's_sign": {"agree": 5, "disagree": 0, "too_close_to_tell": 9}, "on_each_pair's_order": {"agree": 49, "disagree": 0, "too_close_to_tell": 42}}, "r²SCAN against HSE06": {"on_each_member's_sign": {"agree": 5, "disagree": 0, "too_close_to_tell": 9}, "on_each_pair's_order": {"agree": 49, "disagree": 0, "too_close_to_tell": 42}, "mean_difference": 0.0393, "mean_absolute_difference_as_percent_of_the_mean_size": 13.1, "mean_absolute_difference_in_changes_between_members_as_percent_of_their_mean_size": 16.2}, "TASK against HSE06": {"on_each_member's_sign": {"agree": 5, "disagree": 0, "too_close_to_tell": 9}, "on_each_pair's_order": {"agree": 49, "disagree": 0, "too_close_to_tell": 42}, "mean_difference": -0.0114, "mean_absolute_difference_as_percent_of_the_mean_size": 8.6, "mean_absolute_difference_in_changes_between_members_as_percent_of_their_mean_size": 11.2}, "LAK against HSE06": {"on_each_member's_sign": {"agree": 5, "disagree": 0, "too_close_to_tell": 9}, "on_each_pair's_order": {"agree": 49, "disagree": 0, "too_close_to_tell": 42}, "mean_difference": -0.00143, "mean_absolute_difference_as_percent_of_the_mean_size": 10.5, "mean_absolute_difference_in_changes_between_members_as_percent_of_their_mean_size": 13.6}}}, {"quantity": "the gap between the cell's own filled and empty bands, at the undoped lattice, in eV", "methods_and_checks": ["Plane-wave PAW calculations in VASP 6.6.1 (our patched build) of ordered supercells with the undoped lattice, on r²SCAN's structures (with rVV10 in a layered host), with no spin–orbit coupling. Our own script unfolds their bands onto the host's. It's over the k-points that were run, and counts the dopant's own bands. It's negative where they overlap, and isn't given where the carriers are clearly free or a band is partly filled."], "members": [{"member": "Si", "HSE06": 2.563, "r²SCAN": 1.532, "TASK": 2.383, "LAK": 1.905}, {"member": "P", "note": "In HSE06, r²SCAN, TASK and LAK its effect on the Fermi level is uncertain."}, {"member": "Ti", "HSE06": 2.985, "r²SCAN": 1.958, "TASK": 2.824, "LAK": 2.342}, {"member": "Ge", "HSE06": 2.631, "r²SCAN": 1.587, "TASK": 2.443, "LAK": 1.978}, {"member": "As", "note": "In HSE06, r²SCAN, TASK and LAK its effect on the Fermi level is uncertain. In HSE06, r²SCAN, TASK and LAK it mixes so much with the band that its mass is rough."}, {"member": "Zr", "HSE06": 3.103, "r²SCAN": 2.07, "TASK": 2.943, "LAK": 2.462}, {"member": "Nb", "note": "In HSE06, r²SCAN, TASK and LAK it has a moment. In r²SCAN, TASK and LAK its own states pin the Fermi level, so its carriers are a rough estimate, which is very sensitive to its bonds and the k-mesh. In HSE06 other states lie between the host's edges, so the cell's own gap is narrower.", "HSE06": 0.055}, {"member": "Mo", "note": "In HSE06, r²SCAN, TASK and LAK it has a moment. In r²SCAN its own states pin the Fermi level, so its carriers are a rough estimate, which is very sensitive to its bonds and the k-mesh. In HSE06, TASK and LAK other states lie between the host's edges, so the cell's own gap is narrower.", "HSE06": 0.85, "TASK": 0.337, "LAK": 0.24}, {"member": "Ce", "note": "In TASK and LAK other states lie between the host's edges, so the cell's own gap is narrower.", "HSE06": 3.204, "r²SCAN": 2.175, "TASK": 2.728, "LAK": 2.512}, {"member": "Hf", "HSE06": 3.06, "r²SCAN": 2.025, "TASK": 2.9, "LAK": 2.416}, {"member": "Ta", "note": "In TASK and LAK its own states pin the Fermi level, so its carriers are a rough estimate, which is very sensitive to its bonds and the k-mesh. In HSE06, r²SCAN, TASK and LAK its effect on the Fermi level is uncertain. In r²SCAN it mixes so much with the band that its mass is rough."}, {"member": "W", "note": "In HSE06, r²SCAN, TASK and LAK it has a moment. In HSE06, r²SCAN, TASK and LAK its own states pin the Fermi level, so its carriers are a rough estimate, which is very sensitive to its bonds and the k-mesh. In r²SCAN it mixes so much with the band that its mass is rough."}, {"member": "Pb", "HSE06": 2.67, "r²SCAN": 1.627, "TASK": 2.402, "LAK": 1.998}, {"member": "Bi", "note": "In HSE06, r²SCAN, TASK and LAK it has a moment. In r²SCAN, TASK and LAK its carriers are neither clearly free nor clearly bound. In HSE06, r²SCAN, TASK and LAK a band edge isn't well defined.", "HSE06": 0.229, "TASK": -0.094, "LAK": -0.11}], "agreement": {"margin": 0.01, "all methods": {"on_each_member's_sign": {"agree": 8, "disagree": 1}, "on_each_pair's_order": {"agree": 32, "disagree": 4}}, "TASK against HSE06": {"on_each_member's_sign": {"agree": 8, "disagree": 1}, "on_each_pair's_order": {"agree": 32, "disagree": 4}, "mean_difference": -0.27, "mean_absolute_difference_as_percent_of_the_mean_size": 11.4, "mean_absolute_difference_in_changes_between_members_as_percent_of_their_mean_size": 13.9}, "LAK against HSE06": {"on_each_member's_sign": {"agree": 8, "disagree": 1}, "on_each_pair's_order": {"agree": 36, "disagree": 0}, "mean_difference": -0.617, "mean_absolute_difference_as_percent_of_the_mean_size": 26.1, "mean_absolute_difference_in_changes_between_members_as_percent_of_their_mean_size": 8.2}, "r²SCAN against HSE06": {"on_each_member's_sign": {"agree": 7, "disagree": 0}, "on_each_pair's_order": {"agree": 21, "disagree": 0}, "mean_difference": -1.03, "mean_absolute_difference_as_percent_of_the_mean_size": 35.8, "mean_absolute_difference_in_changes_between_members_as_percent_of_their_mean_size": 2.5}}}, {"quantity": "the change in the gap between the host's band edges, at the undoped lattice, in eV", "methods_and_checks": ["Plane-wave PAW calculations in VASP 6.6.1 (our patched build) of ordered supercells with the undoped lattice, on r²SCAN's structures (with rVV10 in a layered host), with no spin–orbit coupling. Our own script unfolds their bands onto the host's. None of these functionals has the carriers' dynamical screening, which narrows a real doped crystal's gap, and only the hybrid has part of their exchange. The gap's narrowing by carriers missed our check: for Si in β-Ga₂O₃ and Zn in GaAs, HSE06 gave only about 12% of that inferred from measurements, and the meta-GGAs about 5%. For 11 isovalent dopants in tetrahedral hosts and In₂O₃, HSE06's change of gap, with the lattice free, always had the measured sign, and a median error of 0.02 eV, or 18% (15 to 34% in the meta-GGAs). It missed our check on the differences between one host's dopants. The array's shape matters. For 147 dopants in two shapes of cell, scaled to one concentration, r²SCAN's change of gap differed by a median of 0.012 eV (28% of it), and for one in ten by over 0.04 eV, or more than its own size. The edges are the host's own, at Γ and at Γ, and each is the mean of any states that the dopant splits, at one k-point of the cell. Its own states, a split-off one or another valley may lie further into the gap."], "members": [{"member": "Si", "HSE06": -0.263, "r²SCAN": -0.256, "TASK": -0.275, "LAK": -0.285}, {"member": "P", "note": "In HSE06, r²SCAN, TASK and LAK its effect on the Fermi level is uncertain.", "HSE06": -0.621, "r²SCAN": -0.481, "TASK": -0.535, "LAK": -0.511}, {"member": "Ti", "HSE06": 0.159, "r²SCAN": 0.171, "TASK": 0.166, "LAK": 0.151}, {"member": "Ge", "HSE06": -0.196, "r²SCAN": -0.2, "TASK": -0.214, "LAK": -0.213}, {"member": "As", "note": "In HSE06, r²SCAN, TASK and LAK its effect on the Fermi level is uncertain. In HSE06, r²SCAN, TASK and LAK it mixes so much with the band that its mass is rough.", "HSE06": -0.647, "r²SCAN": -0.502, "TASK": -0.609, "LAK": -0.536}, {"member": "Zr", "HSE06": 0.276, "r²SCAN": 0.282, "TASK": 0.286, "LAK": 0.271}, {"member": "Nb", "note": "In HSE06, r²SCAN, TASK and LAK it has a moment. In r²SCAN, TASK and LAK its own states pin the Fermi level, so its carriers are a rough estimate, which is very sensitive to its bonds and the k-mesh. In HSE06 other states lie between the host's edges, so the cell's own gap is narrower.", "HSE06": 0.246, "r²SCAN": 0.241, "TASK": 0.222, "LAK": 0.22}, {"member": "Mo", "note": "In HSE06, r²SCAN, TASK and LAK it has a moment. In r²SCAN its own states pin the Fermi level, so its carriers are a rough estimate, which is very sensitive to its bonds and the k-mesh. In HSE06, TASK and LAK other states lie between the host's edges, so the cell's own gap is narrower.", "HSE06": 0.214, "r²SCAN": 0.226, "TASK": 0.217, "LAK": 0.214}, {"member": "Sb", "HSE06": -0.344, "r²SCAN": -0.197, "TASK": -0.253, "LAK": -0.202}, {"member": "Ce", "note": "In TASK and LAK other states lie between the host's edges, so the cell's own gap is narrower.", "HSE06": 0.378, "r²SCAN": 0.387, "TASK": 0.386, "LAK": 0.376}, {"member": "Hf", "HSE06": 0.234, "r²SCAN": 0.238, "TASK": 0.242, "LAK": 0.225}, {"member": "Ta", "note": "In TASK and LAK its own states pin the Fermi level, so its carriers are a rough estimate, which is very sensitive to its bonds and the k-mesh. In HSE06, r²SCAN, TASK and LAK its effect on the Fermi level is uncertain. In r²SCAN it mixes so much with the band that its mass is rough.", "HSE06": 0.029, "r²SCAN": 0.177, "TASK": 0.162, "LAK": 0.168}, {"member": "W", "note": "In HSE06, r²SCAN, TASK and LAK it has a moment. In HSE06, r²SCAN, TASK and LAK its own states pin the Fermi level, so its carriers are a rough estimate, which is very sensitive to its bonds and the k-mesh. In r²SCAN it mixes so much with the band that its mass is rough.", "HSE06": 0.167, "r²SCAN": 0.207, "TASK": 0.176, "LAK": 0.182}, {"member": "Pb", "HSE06": -0.156, "r²SCAN": -0.16, "TASK": -0.256, "LAK": -0.192}, {"member": "Bi", "note": "In HSE06, r²SCAN, TASK and LAK it has a moment. In r²SCAN, TASK and LAK its carriers are neither clearly free nor clearly bound. In HSE06, r²SCAN, TASK and LAK a band edge isn't well defined."}], "agreement": {"margin": 0.01, "all methods": {"on_each_member's_sign": {"agree": 14, "disagree": 0}, "on_each_pair's_order": {"agree": 83, "disagree": 5, "too_close_to_tell": 3}}, "r²SCAN against HSE06": {"on_each_member's_sign": {"agree": 14, "disagree": 0}, "on_each_pair's_order": {"agree": 86, "disagree": 1, "too_close_to_tell": 4}, "mean_difference": 0.0469, "mean_absolute_difference_as_percent_of_the_mean_size": 17.4, "mean_absolute_difference_in_changes_between_members_as_percent_of_their_mean_size": 17.5}, "TASK against HSE06": {"on_each_member's_sign": {"agree": 14, "disagree": 0}, "on_each_pair's_order": {"agree": 84, "disagree": 3, "too_close_to_tell": 4}, "mean_difference": 0.0171, "mean_absolute_difference_as_percent_of_the_mean_size": 13.9, "mean_absolute_difference_in_changes_between_members_as_percent_of_their_mean_size": 16.0}, "LAK against HSE06": {"on_each_member's_sign": {"agree": 14, "disagree": 0}, "on_each_pair's_order": {"agree": 84, "disagree": 3, "too_close_to_tell": 4}, "mean_difference": 0.028, "mean_absolute_difference_as_percent_of_the_mean_size": 16.3, "mean_absolute_difference_in_changes_between_members_as_percent_of_their_mean_size": 18.1}}}, {"quantity": "the change in the gap once the lattice is free, in eV", "methods_and_checks": ["Plane-wave PAW calculations in VASP 6.6.1 (our patched build) of ordered supercells with the undoped lattice, on r²SCAN's structures (with rVV10 in a layered host), with no spin–orbit coupling. Our own script unfolds their bands onto the host's. None of these functionals has the carriers' dynamical screening, which narrows a real doped crystal's gap, and only the hybrid has part of their exchange. The gap's narrowing by carriers missed our check: for Si in β-Ga₂O₃ and Zn in GaAs, HSE06 gave only about 12% of that inferred from measurements, and the meta-GGAs about 5%. For 11 isovalent dopants in tetrahedral hosts and In₂O₃, HSE06's change of gap, with the lattice free, always had the measured sign, and a median error of 0.02 eV, or 18% (15 to 34% in the meta-GGAs). It missed our check on the differences between one host's dopants. The array's shape matters. For 147 dopants in two shapes of cell, scaled to one concentration, r²SCAN's change of gap differed by a median of 0.012 eV (28% of it), and for one in ten by over 0.04 eV, or more than its own size. The edges are the host's own, at Γ and at Γ, and each is the mean of any states that the dopant splits, at one k-point of the cell. Its own states, a split-off one or another valley may lie further into the gap. To that is added the undoped host's change of gap, in r²SCAN, under the strain that would free the doped cell."], "members": [{"member": "Si", "HSE06": 0.017, "r²SCAN": 0.024, "TASK": 0.005, "LAK": -0.005}, {"member": "P", "note": "In HSE06, r²SCAN, TASK and LAK its effect on the Fermi level is uncertain.", "HSE06": -0.448, "r²SCAN": -0.308, "TASK": -0.362, "LAK": -0.339}, {"member": "Ti", "HSE06": 0.26, "r²SCAN": 0.272, "TASK": 0.267, "LAK": 0.253}, {"member": "Ge", "HSE06": -0.022, "r²SCAN": -0.026, "TASK": -0.04, "LAK": -0.039}, {"member": "As", "note": "In HSE06, r²SCAN, TASK and LAK its effect on the Fermi level is uncertain. In HSE06, r²SCAN, TASK and LAK it mixes so much with the band that its mass is rough.", "HSE06": -0.586, "r²SCAN": -0.44, "TASK": -0.548, "LAK": -0.475}, {"member": "Zr", "HSE06": 0.225, "r²SCAN": 0.231, "TASK": 0.235, "LAK": 0.22}, {"member": "Nb", "note": "In HSE06, r²SCAN, TASK and LAK it has a moment. In r²SCAN, TASK and LAK its own states pin the Fermi level, so its carriers are a rough estimate, which is very sensitive to its bonds and the k-mesh. In HSE06 other states lie between the host's edges, so the cell's own gap is narrower.", "HSE06": 0.216, "r²SCAN": 0.211, "TASK": 0.191, "LAK": 0.19}, {"member": "Mo", "note": "In HSE06, r²SCAN, TASK and LAK it has a moment. In r²SCAN its own states pin the Fermi level, so its carriers are a rough estimate, which is very sensitive to its bonds and the k-mesh. In HSE06, TASK and LAK other states lie between the host's edges, so the cell's own gap is narrower.", "HSE06": 0.236, "r²SCAN": 0.249, "TASK": 0.24, "LAK": 0.236}, {"member": "Sb", "HSE06": -0.44, "r²SCAN": -0.293, "TASK": -0.35, "LAK": -0.298}, {"member": "Ce", "note": "In TASK and LAK other states lie between the host's edges, so the cell's own gap is narrower.", "HSE06": 0.155, "r²SCAN": 0.164, "TASK": 0.164, "LAK": 0.154}, {"member": "Hf", "HSE06": 0.215, "r²SCAN": 0.218, "TASK": 0.223, "LAK": 0.206}, {"member": "Ta", "note": "In TASK and LAK its own states pin the Fermi level, so its carriers are a rough estimate, which is very sensitive to its bonds and the k-mesh. In HSE06, r²SCAN, TASK and LAK its effect on the Fermi level is uncertain. In r²SCAN it mixes so much with the band that its mass is rough.", "HSE06": -0.071, "r²SCAN": 0.076, "TASK": 0.061, "LAK": 0.068}, {"member": "W", "note": "In HSE06, r²SCAN, TASK and LAK it has a moment. In HSE06, r²SCAN, TASK and LAK its own states pin the Fermi level, so its carriers are a rough estimate, which is very sensitive to its bonds and the k-mesh. In r²SCAN it mixes so much with the band that its mass is rough.", "HSE06": 0.121, "r²SCAN": 0.161, "TASK": 0.131, "LAK": 0.136}, {"member": "Pb", "HSE06": -0.265, "r²SCAN": -0.269, "TASK": -0.365, "LAK": -0.301}, {"member": "Bi", "note": "In HSE06, r²SCAN, TASK and LAK it has a moment. In r²SCAN, TASK and LAK its carriers are neither clearly free nor clearly bound. In HSE06, r²SCAN, TASK and LAK a band edge isn't well defined."}], "agreement": {"margin": 0.01, "all methods": {"on_each_member's_sign": {"agree": 12, "disagree": 1, "too_close_to_tell": 1}, "on_each_pair's_order": {"agree": 81, "disagree": 3, "too_close_to_tell": 7}}, "r²SCAN against HSE06": {"on_each_member's_sign": {"agree": 13, "disagree": 1}, "on_each_pair's_order": {"agree": 84, "disagree": 2, "too_close_to_tell": 5}, "mean_difference": 0.0469, "mean_absolute_difference_as_percent_of_the_mean_size": 20.8, "mean_absolute_difference_in_changes_between_members_as_percent_of_their_mean_size": 20.5}, "TASK against HSE06": {"on_each_member's_sign": {"agree": 12, "disagree": 1, "too_close_to_tell": 1}, "on_each_pair's_order": {"agree": 82, "disagree": 3, "too_close_to_tell": 6}, "mean_difference": 0.0171, "mean_absolute_difference_as_percent_of_the_mean_size": 16.8, "mean_absolute_difference_in_changes_between_members_as_percent_of_their_mean_size": 18.7}, "LAK against HSE06": {"on_each_member's_sign": {"agree": 12, "disagree": 1, "too_close_to_tell": 1}, "on_each_pair's_order": {"agree": 84, "disagree": 2, "too_close_to_tell": 5}, "mean_difference": 0.0281, "mean_absolute_difference_as_percent_of_the_mean_size": 19.5, "mean_absolute_difference_in_changes_between_members_as_percent_of_their_mean_size": 21.2}}}, {"quantity": "the lattice's mean linear strain over the dopants' density, in Å³", "methods_and_checks": [{"for": ["Si", "P", "Ti", "Ge", "As", "Zr", "Sb", "Ce", "Hf", "Ta", "Pb", "Bi"], "about": "r²SCAN in VASP 6.6.1 (our patched build): the stress of an ordered supercell, relaxed at the undoped lattice, over the host's stiffness. Against measured lattices, for 17 dopants in Si, Ge, diamond, GaAs, GaSb and two oxides, the median error in the strain over the dopants' density was 0.25 Å³, or 9%, with every sign right, which passed our check. In those oxides, Nb's in SrTiO₃ was 1% too large, and Sn's in In₂O₃ 37% too small. It has no layered host."}, {"for": ["Nb", "Mo", "W"], "about": "r²SCAN in VASP 6.6.1 (our patched build): the stress of an ordered supercell, relaxed at the undoped lattice, over the host's stiffness. Against measured lattices, for 17 dopants in Si, Ge, diamond, GaAs, GaSb and two oxides, the median error in the strain over the dopants' density was 0.25 Å³, or 9%, with every sign right, which passed our check. In those oxides, Nb's in SrTiO₃ was 1% too large, and Sn's in In₂O₃ 37% too small. It has no layered host. "}], "members": [{"member": "Si", "r²SCAN": -4.53}, {"member": "P", "note": "In HSE06, r²SCAN, TASK and LAK its effect on the Fermi level is uncertain.", "r²SCAN": -2.76}, {"member": "Ti", "r²SCAN": -1.6}, {"member": "Ge", "r²SCAN": -2.83}, {"member": "As", "note": "In HSE06, r²SCAN, TASK and LAK its effect on the Fermi level is uncertain. In HSE06, r²SCAN, TASK and LAK it mixes so much with the band that its mass is rough.", "r²SCAN": -1.01}, {"member": "Zr", "r²SCAN": 0.86}, {"member": "Nb", "note": "In HSE06, r²SCAN, TASK and LAK it has a moment. In r²SCAN, TASK and LAK its own states pin the Fermi level, so its carriers are a rough estimate, which is very sensitive to its bonds and the k-mesh. In HSE06 other states lie between the host's edges, so the cell's own gap is narrower.", "r²SCAN": 0.38}, {"member": "Mo", "note": "In HSE06, r²SCAN, TASK and LAK it has a moment. In r²SCAN its own states pin the Fermi level, so its carriers are a rough estimate, which is very sensitive to its bonds and the k-mesh. In HSE06, TASK and LAK other states lie between the host's edges, so the cell's own gap is narrower.", "r²SCAN": -0.45}, {"member": "Sb", "r²SCAN": 1.56}, {"member": "Ce", "note": "In TASK and LAK other states lie between the host's edges, so the cell's own gap is narrower.", "r²SCAN": 3.62}, {"member": "Hf", "r²SCAN": 0.35}, {"member": "Ta", "note": "In TASK and LAK its own states pin the Fermi level, so its carriers are a rough estimate, which is very sensitive to its bonds and the k-mesh. In HSE06, r²SCAN, TASK and LAK its effect on the Fermi level is uncertain. In r²SCAN it mixes so much with the band that its mass is rough.", "r²SCAN": 1.69}, {"member": "W", "note": "In HSE06, r²SCAN, TASK and LAK it has a moment. In HSE06, r²SCAN, TASK and LAK its own states pin the Fermi level, so its carriers are a rough estimate, which is very sensitive to its bonds and the k-mesh. In r²SCAN it mixes so much with the band that its mass is rough.", "r²SCAN": 0.6}, {"member": "Pb", "r²SCAN": 1.78}, {"member": "Bi", "note": "In HSE06, r²SCAN, TASK and LAK it has a moment. In r²SCAN, TASK and LAK its carriers are neither clearly free nor clearly bound. In HSE06, r²SCAN, TASK and LAK a band edge isn't well defined.", "r²SCAN": 3.13}]}, {"quantity": "the scattering potential for electrons, in eV Å³", "methods_and_checks": ["Plane-wave PAW calculations in VASP 6.6.1 (our patched build) of ordered supercells with the undoped lattice, on r²SCAN's structures (with rVV10 in a layered host), with no spin–orbit coupling. Our own script unfolds their bands onto the host's. The array folds host states near the conduction edge onto each other, and the dopant's self-consistent potential mixes them. The scattering potential is the root-mean-square matrix element between those that first become nearly level, about 1.90 eV from the edge and 0.82 Å⁻¹ apart, times the cell's volume. Where a second band is nearly level at the same wavevector, the mean includes the element with it too, which may be zero by symmetry. In the Born approximation the rate of scattering between them goes as its square. It isn't a mobility, and says nothing of scattering between other states. It's left out where the dopant mixes them strongly with further levels. It hasn't been checked against measurements."], "members": [{"member": "Si", "HSE06": 43.0, "r²SCAN": 40.0, "TASK": 49.0, "LAK": 39.0}, {"member": "P", "note": "In HSE06, r²SCAN, TASK and LAK its effect on the Fermi level is uncertain.", "HSE06": 3.0, "r²SCAN": 8.0, "TASK": 3.0, "LAK": 14.0}, {"member": "Ti", "r²SCAN": 75.0, "TASK": 70.0, "LAK": 69.0}, {"member": "Ge", "HSE06": 5.0, "r²SCAN": 9.0, "TASK": 5.0, "LAK": 10.0}, {"member": "Zr", "HSE06": 50.0, "r²SCAN": 47.0, "TASK": 51.0, "LAK": 47.0}, {"member": "Nb", "note": "In HSE06, r²SCAN, TASK and LAK it has a moment. In r²SCAN, TASK and LAK its own states pin the Fermi level, so its carriers are a rough estimate, which is very sensitive to its bonds and the k-mesh. In HSE06 other states lie between the host's edges, so the cell's own gap is narrower.", "HSE06": 46.0}, {"member": "Mo", "note": "In HSE06, r²SCAN, TASK and LAK it has a moment. In r²SCAN its own states pin the Fermi level, so its carriers are a rough estimate, which is very sensitive to its bonds and the k-mesh. In HSE06, TASK and LAK other states lie between the host's edges, so the cell's own gap is narrower.", "HSE06": 54.0}, {"member": "Sb", "HSE06": 100.0, "r²SCAN": 92.0, "TASK": 120.0, "LAK": 98.0}, {"member": "Ce", "note": "In TASK and LAK other states lie between the host's edges, so the cell's own gap is narrower.", "r²SCAN": 17.0, "TASK": 32.0, "LAK": 25.0}, {"member": "Hf", "HSE06": 49.0, "r²SCAN": 46.0, "TASK": 52.0, "LAK": 46.0}, {"member": "Ta", "note": "In TASK and LAK its own states pin the Fermi level, so its carriers are a rough estimate, which is very sensitive to its bonds and the k-mesh. In HSE06, r²SCAN, TASK and LAK its effect on the Fermi level is uncertain. In r²SCAN it mixes so much with the band that its mass is rough.", "HSE06": 48.0, "r²SCAN": 38.0, "TASK": 40.0, "LAK": 37.0}, {"member": "W", "note": "In HSE06, r²SCAN, TASK and LAK it has a moment. In HSE06, r²SCAN, TASK and LAK its own states pin the Fermi level, so its carriers are a rough estimate, which is very sensitive to its bonds and the k-mesh. In r²SCAN it mixes so much with the band that its mass is rough.", "HSE06": 56.0, "r²SCAN": 57.0, "TASK": 61.0, "LAK": 62.0}, {"member": "Pb", "HSE06": 160.0}], "agreement": {"margin": 10.0, "all methods": {"on_each_member's_sign": {"agree": 8, "disagree": 0, "too_close_to_tell": 2}, "on_each_pair's_order": {"agree": 31, "disagree": 0, "too_close_to_tell": 14}}, "r²SCAN against HSE06": {"on_each_member's_sign": {"agree": 6, "disagree": 0, "too_close_to_tell": 2}, "on_each_pair's_order": {"agree": 18, "disagree": 0, "too_close_to_tell": 10}, "mean_difference": -2.12, "mean_absolute_difference_as_percent_of_the_mean_size": 10.5, "mean_absolute_difference_in_changes_between_members_as_percent_of_their_mean_size": 18.5}, "TASK against HSE06": {"on_each_member's_sign": {"agree": 6, "disagree": 0, "too_close_to_tell": 2}, "on_each_pair's_order": {"agree": 18, "disagree": 0, "too_close_to_tell": 10}, "mean_difference": 3.38, "mean_absolute_difference_as_percent_of_the_mean_size": 12.1, "mean_absolute_difference_in_changes_between_members_as_percent_of_their_mean_size": 25.4}, "LAK against HSE06": {"on_each_member's_sign": {"agree": 6, "disagree": 0, "too_close_to_tell": 2}, "on_each_pair's_order": {"agree": 18, "disagree": 0, "too_close_to_tell": 10}, "mean_difference": -0.125, "mean_absolute_difference_as_percent_of_the_mean_size": 12.7, "mean_absolute_difference_in_changes_between_members_as_percent_of_their_mean_size": 24.0}}}, {"quantity": "the Fermi level's depth into the conduction band, in eV", "methods_and_checks": ["Plane-wave PAW calculations in VASP 6.6.1 (our patched build) of ordered supercells with the undoped lattice, on r²SCAN's structures (with rVV10 in a layered host), with no spin–orbit coupling. Our own script unfolds their bands onto the host's. The rise of the absorption edge, or of the Fermi level over the valence edge, missed our check: for 10 donors in oxides and GaN, HSE06's was always above the measured one, by a median of 0.24 eV, or 82%, and the meta-GGAs' by 0.23 to 0.29 eV. It had the right order in 39 of the 41 pairs of one lab's samples that differ by over 0.05 eV. Between two shapes of cell, for 120 donors and acceptors in r²SCAN, the dopant's effect on the Fermi level differed by a median of 0.006 eV (2% of its depth), and for one in ten by over 0.04 eV (9%). Its effect on the mass differed by under 4% of the mass for nine in ten."], "members": [{"member": "P", "note": "In HSE06, r²SCAN, TASK and LAK its effect on the Fermi level is uncertain.", "HSE06": 1.706, "r²SCAN": 1.62, "TASK": 1.537, "LAK": 1.577}, {"member": "As", "note": "In HSE06, r²SCAN, TASK and LAK its effect on the Fermi level is uncertain. In HSE06, r²SCAN, TASK and LAK it mixes so much with the band that its mass is rough.", "HSE06": 1.481, "r²SCAN": 1.397, "TASK": 1.249, "LAK": 1.33}, {"member": "Nb", "note": "In HSE06, r²SCAN, TASK and LAK it has a moment. In r²SCAN, TASK and LAK its own states pin the Fermi level, so its carriers are a rough estimate, which is very sensitive to its bonds and the k-mesh. In HSE06 other states lie between the host's edges, so the cell's own gap is narrower.", "r²SCAN": 0.603, "TASK": 0.273, "LAK": 0.319}, {"member": "Mo", "note": "In HSE06, r²SCAN, TASK and LAK it has a moment. In r²SCAN its own states pin the Fermi level, so its carriers are a rough estimate, which is very sensitive to its bonds and the k-mesh. In HSE06, TASK and LAK other states lie between the host's edges, so the cell's own gap is narrower.", "r²SCAN": 0.198}, {"member": "Sb", "HSE06": 1.637, "r²SCAN": 1.554, "TASK": 1.445, "LAK": 1.505}, {"member": "Ta", "note": "In TASK and LAK its own states pin the Fermi level, so its carriers are a rough estimate, which is very sensitive to its bonds and the k-mesh. In HSE06, r²SCAN, TASK and LAK its effect on the Fermi level is uncertain. In r²SCAN it mixes so much with the band that its mass is rough.", "HSE06": 1.532, "r²SCAN": 1.426, "TASK": 1.278, "LAK": 1.346}, {"member": "W", "note": "In HSE06, r²SCAN, TASK and LAK it has a moment. In HSE06, r²SCAN, TASK and LAK its own states pin the Fermi level, so its carriers are a rough estimate, which is very sensitive to its bonds and the k-mesh. In r²SCAN it mixes so much with the band that its mass is rough.", "HSE06": 0.621, "r²SCAN": 1.039, "TASK": 0.633, "LAK": 0.807}], "agreement": {"margin": 0.03, "all methods": {"on_each_member's_sign": {"agree": 6, "disagree": 0}, "on_each_pair's_order": {"agree": 14, "disagree": 0, "too_close_to_tell": 1}}, "TASK against r²SCAN": {"on_each_member's_sign": {"agree": 6, "disagree": 0}, "on_each_pair's_order": {"agree": 14, "disagree": 0, "too_close_to_tell": 1}, "mean_difference": -0.204, "mean_absolute_difference_as_percent_of_the_mean_size": 16.0, "mean_absolute_difference_in_changes_between_members_as_percent_of_their_mean_size": 34.2}, "LAK against r²SCAN": {"on_each_member's_sign": {"agree": 6, "disagree": 0}, "on_each_pair's_order": {"agree": 14, "disagree": 0, "too_close_to_tell": 1}, "mean_difference": -0.126, "mean_absolute_difference_as_percent_of_the_mean_size": 9.9, "mean_absolute_difference_in_changes_between_members_as_percent_of_their_mean_size": 26.5}, "HSE06 against r²SCAN": {"on_each_member's_sign": {"agree": 5, "disagree": 0}, "on_each_pair's_order": {"agree": 9, "disagree": 0, "too_close_to_tell": 1}, "mean_difference": -0.0118, "mean_absolute_difference_as_percent_of_the_mean_size": 11.0, "mean_absolute_difference_in_changes_between_members_as_percent_of_their_mean_size": 79.7}}}, {"quantity": "the electrons' optical mass, in free electron masses", "methods_and_checks": ["Plane-wave PAW calculations in VASP 6.6.1 (our patched build) of ordered supercells with the undoped lattice, on r²SCAN's structures (with rVV10 in a layered host), with no spin–orbit coupling. Our own script unfolds their bands onto the host's. The masses missed our check against measured plasma energies: for 10 pairs of host and dopant, HSE06's median error was 32%, and the meta-GGAs' 19 to 34%. In HSE06, Mo in In₂O₃ got no mass, and counts as a miss. P in Ge was within 1%, Sn in In₂O₃ about 10% too light, C in GaAs 45% too heavy, and Nb in SrTiO₃ 65% too light. Two labs' masses for Al in ZnO themselves differ by a factor of 1.8. Between two shapes of cell, for 120 donors and acceptors in r²SCAN, the dopant's effect on the Fermi level differed by a median of 0.006 eV (2% of its depth), and for one in ten by over 0.04 eV (9%). Its effect on the mass differed by under 4% of the mass for nine in ten."], "members": [{"member": "P", "note": "In HSE06, r²SCAN, TASK and LAK its effect on the Fermi level is uncertain.", "HSE06": 0.419, "r²SCAN": 0.454, "TASK": 0.456, "LAK": 0.453}, {"member": "As", "note": "In HSE06, r²SCAN, TASK and LAK its effect on the Fermi level is uncertain. In HSE06, r²SCAN, TASK and LAK it mixes so much with the band that its mass is rough.", "HSE06": 0.429, "r²SCAN": 0.474, "TASK": 0.476, "LAK": 0.472}, {"member": "Nb", "note": "In HSE06, r²SCAN, TASK and LAK it has a moment. In r²SCAN, TASK and LAK its own states pin the Fermi level, so its carriers are a rough estimate, which is very sensitive to its bonds and the k-mesh. In HSE06 other states lie between the host's edges, so the cell's own gap is narrower."}, {"member": "Mo", "note": "In HSE06, r²SCAN, TASK and LAK it has a moment. In r²SCAN its own states pin the Fermi level, so its carriers are a rough estimate, which is very sensitive to its bonds and the k-mesh. In HSE06, TASK and LAK other states lie between the host's edges, so the cell's own gap is narrower."}, {"member": "Sb", "HSE06": 0.416, "r²SCAN": 0.452, "TASK": 0.454, "LAK": 0.451}, {"member": "Ta", "note": "In TASK and LAK its own states pin the Fermi level, so its carriers are a rough estimate, which is very sensitive to its bonds and the k-mesh. In HSE06, r²SCAN, TASK and LAK its effect on the Fermi level is uncertain. In r²SCAN it mixes so much with the band that its mass is rough.", "HSE06": 0.503, "r²SCAN": 0.642}, {"member": "W", "note": "In HSE06, r²SCAN, TASK and LAK it has a moment. In HSE06, r²SCAN, TASK and LAK its own states pin the Fermi level, so its carriers are a rough estimate, which is very sensitive to its bonds and the k-mesh. In r²SCAN it mixes so much with the band that its mass is rough.", "r²SCAN": 0.418, "LAK": 0.367}], "agreement": {"margin": 0.04, "all methods": {"on_each_member's_sign": {"agree": 5, "disagree": 0}, "on_each_pair's_order": {"agree": 4, "disagree": 0, "too_close_to_tell": 5}}, "HSE06 against r²SCAN": {"on_each_member's_sign": {"agree": 4, "disagree": 0}, "on_each_pair's_order": {"agree": 3, "disagree": 0, "too_close_to_tell": 3}, "mean_difference": -0.0638, "mean_absolute_difference_as_percent_of_the_mean_size": 12.6, "mean_absolute_difference_in_changes_between_members_as_percent_of_their_mean_size": 54.4}, "LAK against r²SCAN": {"on_each_member's_sign": {"agree": 4, "disagree": 0}, "on_each_pair's_order": {"agree": 1, "disagree": 0, "too_close_to_tell": 5}, "mean_difference": -0.0137, "mean_absolute_difference_as_percent_of_the_mean_size": 3.1, "mean_absolute_difference_in_changes_between_members_as_percent_of_their_mean_size": null}, "TASK against r²SCAN": {"on_each_member's_sign": {"agree": 3, "disagree": 0}, "on_each_pair's_order": {"agree": 0, "disagree": 0, "too_close_to_tell": 3}, "mean_difference": 0.002, "mean_absolute_difference_as_percent_of_the_mean_size": 0.4, "mean_absolute_difference_in_changes_between_members_as_percent_of_their_mean_size": null}}}, {"quantity": "the electrons' optical mass over that of the undoped host's rigid bands with as many, less one, in %", "methods_and_checks": ["Plane-wave PAW calculations in VASP 6.6.1 (our patched build) of ordered supercells with the undoped lattice, on r²SCAN's structures (with rVV10 in a layered host), with no spin–orbit coupling. Our own script unfolds their bands onto the host's. Between two shapes of cell, for 120 donors and acceptors in r²SCAN, the dopant's effect on the Fermi level differed by a median of 0.006 eV (2% of its depth), and for one in ten by over 0.04 eV (9%). Its effect on the mass differed by under 4% of the mass for nine in ten."], "members": [{"member": "P", "note": "In HSE06, r²SCAN, TASK and LAK its effect on the Fermi level is uncertain.", "HSE06": -3.0, "r²SCAN": 0.0, "TASK": -1.0, "LAK": 0.0}, {"member": "As", "note": "In HSE06, r²SCAN, TASK and LAK its effect on the Fermi level is uncertain. In HSE06, r²SCAN, TASK and LAK it mixes so much with the band that its mass is rough.", "HSE06": 0.0, "r²SCAN": 4.0, "TASK": 4.0, "LAK": 4.0}, {"member": "Nb", "note": "In HSE06, r²SCAN, TASK and LAK it has a moment. In r²SCAN, TASK and LAK its own states pin the Fermi level, so its carriers are a rough estimate, which is very sensitive to its bonds and the k-mesh. In HSE06 other states lie between the host's edges, so the cell's own gap is narrower."}, {"member": "Mo", "note": "In HSE06, r²SCAN, TASK and LAK it has a moment. In r²SCAN its own states pin the Fermi level, so its carriers are a rough estimate, which is very sensitive to its bonds and the k-mesh. In HSE06, TASK and LAK other states lie between the host's edges, so the cell's own gap is narrower."}, {"member": "Sb", "HSE06": -3.0, "r²SCAN": 0.0, "TASK": -1.0, "LAK": -1.0}, {"member": "Ta", "note": "In TASK and LAK its own states pin the Fermi level, so its carriers are a rough estimate, which is very sensitive to its bonds and the k-mesh. In HSE06, r²SCAN, TASK and LAK its effect on the Fermi level is uncertain. In r²SCAN it mixes so much with the band that its mass is rough.", "HSE06": 17.0, "r²SCAN": 41.0}, {"member": "W", "note": "In HSE06, r²SCAN, TASK and LAK it has a moment. In HSE06, r²SCAN, TASK and LAK its own states pin the Fermi level, so its carriers are a rough estimate, which is very sensitive to its bonds and the k-mesh. In r²SCAN it mixes so much with the band that its mass is rough.", "r²SCAN": 9.0, "LAK": 4.0}], "agreement": {"margin": 8.0, "all methods": {"on_each_member's_sign": {"agree": 1, "disagree": 0, "too_close_to_tell": 4}, "on_each_pair's_order": {"agree": 3, "disagree": 0, "too_close_to_tell": 6}}, "HSE06 against r²SCAN": {"on_each_member's_sign": {"agree": 1, "disagree": 0, "too_close_to_tell": 3}, "on_each_pair's_order": {"agree": 3, "disagree": 0, "too_close_to_tell": 3}, "mean_difference": -8.5, "mean_absolute_difference_as_percent_of_the_mean_size": 75.6, "mean_absolute_difference_in_changes_between_members_as_percent_of_their_mean_size": 50.4}, "LAK against r²SCAN": {"on_each_member's_sign": {"agree": 0, "disagree": 0, "too_close_to_tell": 4}, "on_each_pair's_order": {"agree": 0, "disagree": 0, "too_close_to_tell": 6}, "mean_difference": -1.5, "mean_absolute_difference_as_percent_of_the_mean_size": null, "mean_absolute_difference_in_changes_between_members_as_percent_of_their_mean_size": null}, "TASK against r²SCAN": {"on_each_member's_sign": {"agree": 0, "disagree": 0, "too_close_to_tell": 3}, "on_each_pair's_order": {"agree": 0, "disagree": 0, "too_close_to_tell": 3}, "mean_difference": -0.667, "mean_absolute_difference_as_percent_of_the_mean_size": null, "mean_absolute_difference_in_changes_between_members_as_percent_of_their_mean_size": null}}}, {"quantity": "the rise of the vertical absorption edge with electrons, at the undoped lattice, in eV", "methods_and_checks": ["Plane-wave PAW calculations in VASP 6.6.1 (our patched build) of ordered supercells with the undoped lattice, on r²SCAN's structures (with rVV10 in a layered host), with no spin–orbit coupling. Our own script unfolds their bands onto the host's. None of these functionals has the carriers' dynamical screening, which narrows a real doped crystal's gap, and only the hybrid has part of their exchange. The rise of the absorption edge, or of the Fermi level over the valence edge, missed our check: for 10 donors in oxides and GaN, HSE06's was always above the measured one, by a median of 0.24 eV, or 82%, and the meta-GGAs' by 0.23 to 0.29 eV. It had the right order in 39 of the 41 pairs of one lab's samples that differ by over 0.05 eV."], "members": [{"member": "P", "note": "In HSE06, r²SCAN, TASK and LAK its effect on the Fermi level is uncertain.", "HSE06": 1.318, "r²SCAN": 1.376, "TASK": 1.243, "LAK": 1.302}, {"member": "As", "note": "In HSE06, r²SCAN, TASK and LAK its effect on the Fermi level is uncertain. In HSE06, r²SCAN, TASK and LAK it mixes so much with the band that its mass is rough.", "HSE06": 1.067, "r²SCAN": 1.131, "TASK": 0.881, "LAK": 1.03}, {"member": "Nb", "note": "In HSE06, r²SCAN, TASK and LAK it has a moment. In r²SCAN, TASK and LAK its own states pin the Fermi level, so its carriers are a rough estimate, which is very sensitive to its bonds and the k-mesh. In HSE06 other states lie between the host's edges, so the cell's own gap is narrower.", "r²SCAN": 0.933, "TASK": 0.535, "LAK": 0.584}, {"member": "Mo", "note": "In HSE06, r²SCAN, TASK and LAK it has a moment. In r²SCAN its own states pin the Fermi level, so its carriers are a rough estimate, which is very sensitive to its bonds and the k-mesh. In HSE06, TASK and LAK other states lie between the host's edges, so the cell's own gap is narrower.", "r²SCAN": 0.446}, {"member": "Sb", "HSE06": 1.526, "r²SCAN": 1.593, "TASK": 1.433, "LAK": 1.54}, {"member": "Ta", "note": "In TASK and LAK its own states pin the Fermi level, so its carriers are a rough estimate, which is very sensitive to its bonds and the k-mesh. In HSE06, r²SCAN, TASK and LAK its effect on the Fermi level is uncertain. In r²SCAN it mixes so much with the band that its mass is rough.", "HSE06": 1.794, "r²SCAN": 1.838, "TASK": 1.645, "LAK": 1.721}, {"member": "W", "note": "In HSE06, r²SCAN, TASK and LAK it has a moment. In HSE06, r²SCAN, TASK and LAK its own states pin the Fermi level, so its carriers are a rough estimate, which is very sensitive to its bonds and the k-mesh. In r²SCAN it mixes so much with the band that its mass is rough.", "HSE06": 0.872, "r²SCAN": 1.41, "TASK": 0.912, "LAK": 1.114}], "agreement": {"margin": 0.03, "all methods": {"on_each_member's_sign": {"agree": 6, "disagree": 0}, "on_each_pair's_order": {"agree": 13, "disagree": 2}}, "TASK against r²SCAN": {"on_each_member's_sign": {"agree": 6, "disagree": 0}, "on_each_pair's_order": {"agree": 14, "disagree": 1}, "mean_difference": -0.272, "mean_absolute_difference_as_percent_of_the_mean_size": 19.7, "mean_absolute_difference_in_changes_between_members_as_percent_of_their_mean_size": 43.7}, "LAK against r²SCAN": {"on_each_member's_sign": {"agree": 6, "disagree": 0}, "on_each_pair's_order": {"agree": 14, "disagree": 1}, "mean_difference": -0.165, "mean_absolute_difference_as_percent_of_the_mean_size": 12.0, "mean_absolute_difference_in_changes_between_members_as_percent_of_their_mean_size": 36.4}, "HSE06 against r²SCAN": {"on_each_member's_sign": {"agree": 5, "disagree": 0}, "on_each_pair's_order": {"agree": 8, "disagree": 2}, "mean_difference": -0.154, "mean_absolute_difference_as_percent_of_the_mean_size": 10.5, "mean_absolute_difference_in_changes_between_members_as_percent_of_their_mean_size": 61.1}}}]}